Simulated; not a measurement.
{"film": "hydrogenated amorphous silicon carbonitride (SiCN:H) with 39% H", "guest": "In", "method": "Plane-wave PAW DFT in our DFT code, at Γ, in fixed periodic cells with one added atom of the guest. Many starts were proposed by a learned potential, and r²SCAN found every structure here, with a cutoff of 330 eV, coarse grids and a held total spin. Energies are single points at those structures, with a free spin and the program's search for lower electronic states, in r²SCAN, r²SCAN+rVV10 and PBEsol at 570 eV, and in HSE06 and DD-PBE0 at 510 eV. (The cutoffs are smooth, and the program's warnings quote their upper ends, 10% higher.) Another method may prefer another site, spin or path than r²SCAN's. DD-PBE0 is PBE0 with 1/ε∞ of exact exchange, here 0.3. A full shell with a wide gap was tested for a magnetic state only in r²SCAN. There is no spin–orbit coupling, and no thermal or zero-point term. A cell's highest filled and lowest empty Kohn–Sham levels are given where they lie at the guest, shifted for its images, which can put them outside the gap.", "cells": "The film is modelled by 5 periodic cells, with no surface, which were chosen from 12 for a low energy and a wide gap. Each was built from chosen groups, with no dangling bond, by Wooten, Winer and Weaire's bond switching on our own rough springs, at a chosen 1.9 g/cm³, so its chemistry is assumed, and a deposited film has more defects. The learned potential PET-MAD-S 1.6 then relaxed each, with or without a brief anneal, and kept whichever of 50 or more local disturbances lowered it, and r²SCAN+rVV10 relaxed it to zero stress. This record uses 4 of them.", "check_against_measurements": "We found no measured energy of solution or charge level to check these against. Ten ions' bonds in silica, two silicate glasses and As₂Se₃ were a mean of 3.7% from those in X-ray absorption, and mostly too long, which missed our mark of 3%. The measured ions have compensating charges nearby, which these lack, and six are in a glass of another composition.", "known_errors": "Cells scatter by a median 0.14 eV, and in 10 trials another seed's first search moved the stablest energy by a mean of 0.15 eV (each about 6% of a typical one), and at worst by 0.65 eV. In cells four times as large, 9 energies at charge +1 moved by a mean of 0.02 eV (about 1%), 16 at +2 by 0.10 eV (2%), and 10 at higher charges by 0.25 eV (5%), and at worst by 0.53 eV. About a tenth of charged sites have a potential that is centred away from the guest, and can be further off. VASP's r²SCAN, at the same structures, differed from 21 energies of solution by a mean of 0.04 eV (1.5%). A search twice as hard found a site over 0.1 eV lower for 16 of 81 charges, and ended that much higher for 3. Real films have rarer and deeper sites, and other defects, than a few small cells do, and their density may differ.", "film_alone": {"atoms_in_a_cell": {"Si": 36, "N": 22, "C": 28, "H": 54}, "density_g_per_cm3": 1.89, "r²SCAN_permittivity_at_Γ_as_a_median_of_three_cells": {"static": 4.92, "optical": 3.31}, "gap_at_Γ_eV": {"r²SCAN": 4.04, "r²SCAN+rVV10": 3.95, "PBEsol": 3.52, "HSE06": 4.76, "DD-PBE0": 5.89}}, "definitions": "An energy of solution is that of moving one atom from its own crystal (tetragonal In, relaxed in each semilocal method on a dense mesh), or from the vacuum, to the lowest site found in a cell. Any electrons go to or from the middle of that method's gap. A real contact sets another Fermi level, and each eV higher adds the charge × 1 eV, so a negative energy needn't mean that the metal dissolves. A charge is the whole cell's, and needn't be the guest's oxidation state. Its images are corrected by Kumagai and Oba's scheme. Charges from 0 to +3 were tried. A learned potential relaxed over 100 starts in a cell, in its voids and its bonds, and at each charge r²SCAN relaxed the lowest few and some others. In cell 4 r²SCAN also started from low sites found there for Ba. The guest replaces no atom, so a slow reaction with the film could end lower. A charge has values only if r²SCAN leaves no loose electron, hole or spin in the film in at least half of the cells, though the film's own bonds may take up or give a pair of electrons. A level under 0 or over the gap lies in a band. Two of the film's atoms count as bonded up to 0.33 Å over their covalent radii's sum, unless both are Si, Ge, B or P and they share two or more N, O or C neighbours. A bond is listed as broken or made only if their distance also changes by over 0.5 Å, and a metal's contacts with metals, Si or Ge aren't listed.", "stablest_charge_at_mid-gap": {"r²SCAN": "+1", "r²SCAN+rVV10": "+1", "PBEsol": "+1", "HSE06": "+1", "DD-PBE0": "+1"}, "its_mean_energy_of_solution_eV": {"from_its_crystal": {"r²SCAN": 1.45, "r²SCAN+rVV10": 1.3, "PBEsol": 1.39}, "from_the_free_atom": {"r²SCAN": -0.94, "r²SCAN+rVV10": -1.34, "PBEsol": -1.33, "HSE06": -0.87, "DD-PBE0": -0.91}}, "references'_moments_μB": {"the_free_atom": 1.0}, "mean_charge_levels_over_the_valence_edge_eV": {"r²SCAN": {"+3/+2": -0.65, "+2/+1": -0.56, "+1/0": 2.26}, "r²SCAN+rVV10": {"+3/+2": -0.64, "+2/+1": -0.54, "+1/0": 2.25}, "PBEsol": {"+3/+1": -0.66, "+1/0": 2.23}, "HSE06": {"+3/+1": -0.07, "+1/0": 2.82}, "DD-PBE0": {"+3/+1": 0.54, "+1/0": 3.42}}, "methods_agree_on": {"the_stablest_charge": true, "the_sign_from_its_crystal": true, "the_sign_from_the_free_atom": true}, "by_charge": {"0": {"mean_from_its_crystal_eV": {"r²SCAN": 1.69, "r²SCAN+rVV10": 1.57, "PBEsol": 1.86}, "mean_from_the_free_atom_eV": {"r²SCAN": -0.7, "r²SCAN+rVV10": -1.07, "PBEsol": -0.86, "HSE06": -0.43, "DD-PBE0": -0.44}, "r²SCAN_lowest_sites": {"cell 1": {"from_its_crystal_eV": 1.89, "film's_bonds_changed": "none", "neighbours_Å": "none (the nearest is H at 2.37)", "guest's_Bader_charge_e": 0.14, "cell's_moment_μB": 1.0, "guest's_Hirshfeld_moment_μB": 0.59, "atoms_within_3.6_Å_of_the_guest_xyz": "H 1.27 1.88 0.68; N -2.02 1.86 0.22; H -2.55 1.15 -0.28; H 1.10 0.70 2.72; H -2.27 -1.18 -1.62; H -2.79 -1.17 0.97; H 3.17 -1.06 -0.26; Si -1.39 3.13 -0.88"}, "cell 2": {"from_its_crystal_eV": 1.95, "film's_bonds_changed": "none", "neighbours_Å": "none (the nearest is H at 2.67)", "guest's_Bader_charge_e": 0.15, "cell's_moment_μB": 1.0, "guest's_Hirshfeld_moment_μB": 0.62, "atoms_within_3.6_Å_of_the_guest_xyz": "H -0.13 -1.65 2.10; H 2.27 -1.11 -1.21; H -2.21 2.05 0.05; H -2.51 -1.01 1.35; N 0.93 -2.96 0.19; H 2.72 0.53 -1.67; H -2.05 -2.58 0.06; H 3.31 -0.14 -0.14; C 3.08 -0.38 -1.18; H -0.94 3.19 -0.40; H -1.98 -2.20 -1.72; Si 0.88 -2.71 1.89; H 1.80 0.28 2.94; H 0.56 -0.93 -3.29"}, "cell 3": {"from_its_crystal_eV": 2.05, "film's_bonds_changed": "none", "neighbours_Å": "none (the nearest is H at 2.49)", "guest's_Bader_charge_e": 0.18, "cell's_moment_μB": 1.0, "guest's_Hirshfeld_moment_μB": 0.56, "atoms_within_3.6_Å_of_the_guest_xyz": "H 2.00 1.04 1.05; H -1.32 -2.14 0.80; H -2.31 -1.38 -0.41; N -2.12 0.94 1.50; H 2.07 0.57 -2.14; C -2.37 -1.88 0.56; H 1.14 2.52 1.54; H -1.74 1.43 2.30; H -0.25 0.22 -3.22; C 2.13 2.08 1.33; H -0.72 -2.92 -1.52; H -1.12 3.18 -0.54; Si -2.83 -0.61 1.88; H -3.30 0.82 -0.61; N 3.01 -1.59 -1.00"}, "cell 4": {"from_its_crystal_eV": 0.89, "film's_bonds_changed": {"broken": {"Si–C": 1}}, "neighbours_Å": "C 2.37, Si 2.58", "guest's_Bader_charge_e": 0.56, "cell's_moment_μB": 1.0, "guest's_Hirshfeld_moment_μB": 0.45, "highest_filled_level": {"over_the_film's_valence_edge_eV": 0.84, "share_on_the_guest": 0.34}, "lowest_empty_level": {"over_the_film's_valence_edge_eV": 2.0, "share_on_the_guest": 0.36}}}}, "+1": {"mean_from_its_crystal_eV": {"r²SCAN": 1.45, "r²SCAN+rVV10": 1.3, "PBEsol": 1.39}, "mean_from_the_free_atom_eV": {"r²SCAN": -0.94, "r²SCAN+rVV10": -1.34, "PBEsol": -1.33, "HSE06": -0.87, "DD-PBE0": -0.91}, "r²SCAN_lowest_sites": {"cell 1": {"from_its_crystal_eV": 1.48, "charge_correction_in_that_eV": 0.3, "film's_bonds_changed": "none", "neighbours_Å": "N 2.47, N 2.53, N 2.65", "guest's_Bader_charge_e": 0.73, "cell's_moment_μB": 0, "atoms_within_3.6_Å_of_the_guest_xyz": "N -1.20 -2.14 -0.34; N 2.06 -1.47 0.11; N 1.16 -0.48 -2.33; H -1.35 2.26 -0.73; H -1.97 -0.32 1.93; H -1.80 -2.10 0.49; H 2.72 -0.71 0.28; H 0.77 2.43 1.32; H -1.53 0.69 -2.56; Si 1.95 -1.92 -1.59; H 1.70 2.72 -1.25; Si -0.50 3.20 1.39; C -1.36 3.25 -0.26; Si -2.22 -2.17 -1.80"}, "cell 2": {"from_its_crystal_eV": 1.53, "charge_correction_in_that_eV": 0.31, "film's_bonds_changed": "none", "neighbours_Å": "N 2.51", "guest's_Bader_charge_e": 0.76, "cell's_moment_μB": 0, "atoms_within_3.6_Å_of_the_guest_xyz": "H -1.57 0.53 1.78; N 1.16 2.15 -0.59; H -1.62 0.88 -1.77; H 2.23 -0.88 1.01; N -0.62 2.46 1.23; H 2.25 -0.19 -1.88; H 2.12 1.92 -0.90; C -2.41 1.34 -1.17; H -0.60 -0.14 -2.99; H -2.95 0.54 -0.65; H 3.05 0.41 0.11; C 3.08 -0.19 1.02; Si -1.86 2.74 -0.02; H 0.71 0.18 3.25; Si 1.05 2.99 1.01; H -1.00 2.40 2.17; C 2.03 -0.49 -2.90"}, "cell 3": {"from_its_crystal_eV": 1.53, "charge_correction_in_that_eV": 0.33, "film's_bonds_changed": "none", "neighbours_Å": "N 2.49", "guest's_Bader_charge_e": 0.76, "cell's_moment_μB": 0, "atoms_within_3.6_Å_of_the_guest_xyz": "N 2.33 -0.75 -0.45; H -0.59 -2.33 1.26; H -1.39 -0.01 2.34; H -0.43 -2.03 -1.94; N -0.57 -0.36 2.83; H -0.37 2.57 -1.41; Si 2.42 0.20 -1.91; H 0.52 3.10 0.03; H 2.08 1.79 1.53; N 1.12 -0.18 -2.99; H -3.00 0.04 1.34; N 2.45 1.76 -1.36; H 2.55 -0.17 2.35; Si -0.53 -2.10 2.74; H -3.22 -0.66 -1.24; C 0.00 3.44 -0.86; Si 0.67 -1.88 -2.95"}, "cell 4": {"charge_correction_in_that_eV": 0.3, "film's_bonds_changed": "none", "neighbours_Å": "N 2.51", "guest's_Bader_charge_e": 0.75, "cell's_moment_μB": 0, "atoms_within_3.6_Å_of_the_guest_xyz": "N -2.48 -0.44 -0.02; H 1.92 -1.84 0.46; N -0.88 2.13 -1.56; H -0.09 1.85 2.15; N -1.09 -2.41 1.10; H 1.65 -1.26 2.06; H -0.06 2.72 -1.47; H -1.49 -1.31 -2.43; H 1.44 0.23 -2.79; N 0.02 -0.55 3.14; H 2.32 -1.70 -1.42; H -0.52 -3.11 0.63; H -1.75 2.44 1.24; Si -0.87 1.11 -2.98; C 2.31 -1.88 1.47; Si -3.11 0.66 1.15; C -1.95 -0.39 -2.77; Si -2.62 -2.18 0.31; N -2.54 2.21 0.68; Si -0.74 1.01 3.21; Si -0.60 -2.18 2.76; Si -3.24 0.08 -1.53"}}}, "+2": {"mean_from_its_crystal_eV": {"r²SCAN": 4.03, "r²SCAN+rVV10": 3.82, "PBEsol": 3.83}, "mean_from_the_free_atom_eV": {"r²SCAN": 1.63, "r²SCAN+rVV10": 1.18, "PBEsol": 1.1, "HSE06": 1.67, "DD-PBE0": 1.62}, "r²SCAN_lowest_sites": {"cell 1": {"from_its_crystal_eV": 4.33, "charge_correction_in_that_eV": 1.23, "film's_bonds_changed": "none", "neighbours_Å": "N 2.30, N 2.32, N 2.33", "guest's_Bader_charge_e": 1.16, "cell's_moment_μB": 1.0, "guest's_Hirshfeld_moment_μB": 0.5, "lowest_empty_level": {"over_the_film's_valence_edge_eV": -0.96, "share_on_the_guest": 0.41}, "atoms_within_3.6_Å_of_the_guest_xyz": "N -1.27 -1.91 -0.11; N 1.93 -1.25 0.34; N 1.04 -0.30 -2.07; H 2.64 -0.53 0.49; H -1.87 -1.87 0.71; H -1.87 -0.11 2.09; H -1.56 2.33 -0.46; H 0.59 2.44 1.48; Si 1.89 -1.78 -1.38; H -1.64 0.86 -2.35; Si -2.33 -1.99 -1.60; Si -0.18 -0.72 -3.39; Si -0.32 -3.47 0.06; H 1.62 2.93 -1.03; H -3.09 -0.74 -1.66"}, "cell 2": {"from_its_crystal_eV": 3.87, "charge_correction_in_that_eV": 1.15, "film's_bonds_changed": {"broken": {"Si–C": 1}, "made": {"Si–N": 1}}, "neighbours_Å": "N 2.46, N 2.58", "guest's_Bader_charge_e": 0.78, "cell's_moment_μB": 1.0, "guest's_Hirshfeld_moment_μB": 0.02, "lowest_empty_level": {"over_the_film's_valence_edge_eV": 0.03, "share_on_the_guest": 0.02}}, "cell 3": {"from_its_crystal_eV": 3.93, "charge_correction_in_that_eV": 0.95, "film's_bonds_changed": "none", "neighbours_Å": "N 2.51", "guest's_Bader_charge_e": 0.77, "cell's_moment_μB": 1.0}, "cell 4": {"from_its_crystal_eV": 3.98, "charge_correction_in_that_eV": 1.19, "film's_bonds_changed": "none", "neighbours_Å": "N 2.23, N 2.54, N 2.60, N 2.64", "guest's_Bader_charge_e": 1.17, "cell's_moment_μB": 1.0, "guest's_Hirshfeld_moment_μB": 0.48, "lowest_empty_level": {"over_the_film's_valence_edge_eV": -0.7, "share_on_the_guest": 0.4}}}}, "+3": {"mean_from_its_crystal_eV": {"r²SCAN": 6.69, "r²SCAN+rVV10": 6.43, "PBEsol": 6.23}, "mean_from_the_free_atom_eV": {"r²SCAN": 4.3, "r²SCAN+rVV10": 3.79, "PBEsol": 3.51, "HSE06": 4.02, "DD-PBE0": 3.91}, "r²SCAN_lowest_sites": {"cell 1": {"from_its_crystal_eV": 6.17, "charge_correction_in_that_eV": 2.32, "film's_bonds_changed": {"broken": {"Si–C": 1}, "made": {"Si–N": 1}}, "neighbours_Å": "C 2.19, N 2.29, N 2.30, N 2.31", "guest's_Bader_charge_e": 1.47, "cell's_moment_μB": 0, "lowest_empty_level": {"over_the_film's_valence_edge_eV": 0.89, "share_on_the_guest": 0.29}}, "cell 2": {"from_its_crystal_eV": 6.32, "charge_correction_in_that_eV": 2.65, "film's_bonds_changed": {"broken": {"Si–H": 1, "Si–C": 1}, "made": {"Si–N": 1}}, "neighbours_Å": "H 1.70, C 2.16, N 2.40, N 2.50", "guest's_Bader_charge_e": 1.38, "cell's_moment_μB": 0, "lowest_empty_level": {"over_the_film's_valence_edge_eV": 1.08, "share_on_the_guest": 0.23}}, "cell 3": {"from_its_crystal_eV": 7.04, "charge_correction_in_that_eV": 2.78, "film's_bonds_changed": {"broken": {"Si–N": 1}, "made": {"Si–N": 2}}, "neighbours_Å": "N 2.03, N 2.24, N 2.25, H 2.29, N 2.35", "guest's_Bader_charge_e": 1.68, "cell's_moment_μB": 0, "lowest_empty_level": {"over_the_film's_valence_edge_eV": 0.19, "share_on_the_guest": 0.36}, "atoms_within_3.6_Å_of_the_guest_xyz": "N 0.57 0.39 1.91; N -0.95 -1.97 -0.49; N -1.22 0.21 -1.88; H 2.23 0.49 0.18; N 1.08 -0.90 -1.88; N -2.04 -0.49 1.77; Si 2.12 1.01 1.60; Si 0.52 -2.49 -1.29; H -1.26 -2.58 0.27; H -1.75 1.07 -2.04; Si -2.28 -1.14 -1.42; H 2.09 -0.82 -1.95; Si -0.90 0.58 2.79; Si 0.05 -0.02 -3.14; H 1.52 -2.94 -0.30; H -2.38 2.28 0.50"}, "cell 4": {"from_its_crystal_eV": 7.25, "charge_correction_in_that_eV": 2.66, "film's_bonds_changed": {"broken": {"Si–H": 1}, "made": {"Si–N": 1}}, "neighbours_Å": "H 1.69, N 2.17, C 2.34, N 2.37", "guest's_Bader_charge_e": 1.38, "cell's_moment_μB": 0}}}}, "doubts": ["Some of these results are doubtful; see the notes after them."], "notes_on_the_results": {"doubts": ["At charge +1 in cell 4, the film ends 0.07 eV lower in r²SCAN once the guest is taken out again, and that gain isn't counted.", "At charge +2 in cell 3, in r²SCAN, r²SCAN+rVV10, PBEsol, HSE06 and DD-PBE0, a hole lies in the film, or in a new bond between its anions.", "At charge +2 in cell 4, the film ends 0.07 eV lower in r²SCAN once the guest is taken out again, and that gain isn't counted."]}, "run_times": ["the guest's starting places, by geometry alone, 4 runs: 11 to 12 s each on 4 vCPUs (AMD EPYC).", "relaxations with a learned potential, and not DFT, 32 runs (141 atoms): 6 to 32 s each on one shared H100.", "relaxations at each charge, in r²SCAN at the searches' cutoff, in our DFT code, 4 runs (141 atoms): 1,341 to 2,101 s each on 8 vCPUs (AMD EPYC).", "single points in r²SCAN, then r²SCAN+rVV10, then PBEsol, with the search for lower states, in our DFT code, 20 runs (140 to 141 atoms): 51 to 226 s each on 8 vCPUs (AMD EPYC, Intel Xeon).", "single points in HSE06, then DD-PBE0, with the search for lower states, in our DFT code, 20 runs (140 to 141 atoms): 12 to 33 s each on one H200.", "relaxations of the film with the guest taken out, in r²SCAN at the searches' cutoff, in our DFT code, 5 runs (140 atoms): 180 to 490 s each on 4 vCPUs (AMD EPYC, AMD EPYC 9755, Intel Xeon).", "single points in r²SCAN, with the search for lower states, in our DFT code, 5 runs (140 atoms): 45 to 143 s each on 8 vCPUs (AMD EPYC, AMD EPYC 9755).", "relaxations at each charge, in r²SCAN at the searches' cutoff, in our DFT code, 4 runs (141 atoms): 59 to 220 s each on 4 vCPUs (AMD EPYC 9755).", "the free atom in r²SCAN, in our DFT code (1 atoms): 252 s on 8 vCPUs (AMD EPYC).", "the free atom in r²SCAN+rVV10, in our DFT code (1 atoms): 210 s on 8 vCPUs (AMD EPYC).", "the free atom in PBEsol, in our DFT code (1 atoms): 164 s on 8 vCPUs (AMD EPYC).", "the free atom in HSE06, in our DFT code (1 atoms): 143 s on 8 vCPUs (AMD EPYC).", "the free atom in DD-PBE0, in our DFT code (1 atoms): 155 s on 8 vCPUs (AMD EPYC).", "the guest's own crystal, relaxed in r²SCAN, in our DFT code (1 atoms): 46 s on 8 vCPUs (AMD EPYC).", "the guest's own crystal, relaxed in r²SCAN+rVV10, in our DFT code (1 atoms): 32 s on 8 vCPUs (AMD EPYC).", "the guest's own crystal, relaxed in PBEsol, in our DFT code (1 atoms): 26 s on 8 vCPUs (AMD EPYC)."]}